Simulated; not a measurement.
{"property": "XPS core-level shifts at a defect", "host": "monoclinic HfO₂", "formula": "HfO2", "space_group": "P2_1/c", "defect": "Cd on a site of Hf", "symbol": "Cd_Hf(-2)", "charge": -2, "series": ["Core-level shifts of the host's atoms around a guest on a site of Hf in monoclinic HfO₂"], "method": "Every value is calculated by DFT, and not measured, in the plane-wave PAW program VASP 6.6.1. The cell has 144 sites, on a lattice from r²SCAN in our DFT code, with one mean-value k-point, a cutoff of 410 eV and the PAW files Cd, Hf_sv_GW and O. The start is the lowest state of this charge in an earlier search of many sites, shapes and spins, in r²SCAN and HSE06. Its relaxation is in the meta-GGA r²SCAN, as a closed shell. That state's bonds, charges and core levels are used to choose at most three atoms, within 5.5 Å of the defect. On that structure, r²SCAN, the screened hybrid HSE06 and the GGA PBEsol give each one's binding energy as the difference of two total energies (ΔSCF), without and with a whole core hole. Its electron leaves the cell, the valence electrons relax, and the atoms and the other core electrons are held. The hole has no spin, and there is no spin–orbit coupling. Such an energy holds a constant of the PAW file, so only its shift is given, from a reference in the same supercell. Our own code aligns each cell with the perfect one by its far atoms' core levels, and takes out the potential of a charged defect's images, as Kumagai and Oba's point charges (Phys. Rev. B 89, 195205) in the crystal's calculated static permittivity. Bader charges are from critic2, with the smooth valence density summed in the whole density's basins, so they can differ from all-electron ones. The warm-ups start from neutral atoms' density, which in a charged cell draws a harmless warning from VASP's mixer (BRMIX).", "definitions": "A positive shift is to a higher binding energy. It's that between two peaks of one sample, with one Fermi level, in the limit of few defects. A defect that moves the Fermi level also moves all the peaks together, which isn't counted. A charged defect's own potential is counted, with no screening by free carriers or by a nearby defect of the other sign. The initial-state part is from the Kohn–Sham core level in the ground state, and the screening part is the rest, which is negative where the electrons screen the hole better than at the reference. The final state is the one that an SCF with a closed shell reached, and there are no satellites, widths or intensities. Few atoms lie beside a dilute defect, so a shift doesn't show that its peak could be seen. A small v is a vacancy.", "lab_check": "This method missed its lab check, whose mark was a mean miss of 25%. On 36 shifts of a host's atom with one or two known bonds changed, r²SCAN's mean miss was 0.63 eV, or 56% of the measured shifts' mean size (59% in HSE06 and 52% in PBEsol). Of the 34 that were measured at 0.3 eV or more, it gave 33 the right sign and 1 almost no shift, but it gave the smaller shift of Si–H in silicon the wrong sign. All are lines of O, C, Si, Ge or As, so no metal's line was checked, and none was measured at a lone defect in a bulk crystal. They are of the same bond at a surface, at an interface or in a film, where its strain, screening and charge differ. Our shift was too large in 13 of the 14 where our defect was charged (mostly O–H), and too small in 15 of the 22 where it was neutral. On 6 shifts between two forms of a guest, mostly in heavily doped or implanted samples, r²SCAN's mean miss was 2.55 eV (89%), with every sign right. Most of that miss is from two shifts in SiO₂ between forms of opposite charge, which it made about 2.5 times too large.", "known_error": "In our tests in r²SCAN, a cell about twice as large moved 35 shifts at 16 charged defects by a mean 0.02 eV (1.5% of their mean size) and at most 0.08, and 12 shifts at 6 neutral ones by a mean 0.04 eV (6%) and at most 0.15, at a deep defect in silicon. A cutoff of 600 eV with harder PAW files for the light elements moved 20 shifts by a mean 0.01 eV (0.7%). Like atoms' core levels in the perfect cells differ by up to 0.04 eV, and mostly by under 0.01, so a shift of under 0.1 eV means little. Searching 47 defects again, with three times the random moves, found a state that was over 0.1 eV lower at 5 of their 154 stable charges (3%), all in oxides.", "notes": ["Cd's own line isn't given, as this defect is the reference for Cd's other forms in this crystal.", "In our tests on a few gas molecules, this PAW file for Hf, with its frozen core, made Hf 4f shifts from the HfO₂ molecule's line about 0.3 eV (19%) larger than all-electron ΔSCF's in PySCF."], "lines": [{"line": "O 1s", "atom": "O3", "which": "the O whose bonds the defect changes most, or one of several such, which is on or near a site of its own, 2.2 Å from the nearest part of the defect", "neighbours_in_r²SCAN": "2 Hf at 1.97 to 2.05 Å and 1 Cd at 2.19 Å", "Bader_charge_in_r²SCAN_e": -1.26, "against": "the line of O on the same kind of site in the perfect crystal", "shift_eV": {"r²SCAN": -0.98, "HSE06": -1.01, "PBEsol": -0.94}, "shift_from_the_mean_line_of_all_its_sites_eV": {"r²SCAN": -1.22, "HSE06": -1.27, "PBEsol": -1.17}, "agreement_between_methods": "The three methods agree on the sign. They span 0.07 eV, or 7% of their mean size.", "parts_in_r²SCAN_eV": {"initial_state": -0.89, "screening": -0.09}, "alignment_and_images_included_in_r²SCAN_eV": -0.44, "reference_sites_in_r²SCAN": [{"share": 0.5, "neighbours": "4 Hf at 2.14 to 2.25 Å", "Bader_charge_e": -1.35, "shift_from_the_mean_eV": 0.24}, {"is_this_atom's": true, "share": 0.5, "neighbours": "3 Hf at 2.04 to 2.14 Å", "Bader_charge_e": -1.29, "shift_from_the_mean_eV": -0.24}]}, {"line": "Hf 4f", "atom": "Hf17", "which": "of the Hf at and around the defect, the one with the largest initial-state shift, which is on or near a site of its own, 3.9 Å from the nearest part of the defect", "neighbours_in_r²SCAN": "7 O at 1.95 to 2.30 Å", "Bader_charge_in_r²SCAN_e": 2.62, "against": "the line of Hf in the perfect crystal", "shift_eV": {"r²SCAN": -0.58, "HSE06": -0.6, "PBEsol": -0.57}, "agreement_between_methods": "The three methods agree on the sign. They span 0.03 eV, or 5% of their mean size.", "parts_in_r²SCAN_eV": {"initial_state": -0.58, "screening": 0.0}, "alignment_and_images_included_in_r²SCAN_eV": -0.43, "reference_sites_in_r²SCAN": [{"neighbours": "7 O at 2.04 to 2.25 Å", "Bader_charge_e": 2.65}]}], "structure_in_r²SCAN": {"shape": "One Cd lies on a 7-fold site of Hf, with 7 O at 2.18 to 2.43 Å.", "largest_force_eV_per_Å": 0.02, "triplet_above_the_closed_shell_at_this_structure_and_k_point_eV": 4.65, "nearest_and_most_shifted_atoms": {"columns": "atom, x, y and z (Å from the defect's middle), Bader charge (e), and initial-state shift (eV; Hf 4f and O 1s) from its own site in the perfect crystal, or for one of the defect's own atoms from its reference", "rows": ["Cd1 0.000 0.000 0.000 +1.37 –", "O2 1.871 1.062 0.343 -1.26 -0.81", "O3 1.171 -1.704 -0.726 -1.26 -0.89", "O4 -0.736 1.504 -1.498 -1.32 -0.69", "O5 0.766 -0.727 2.093 -1.27 -0.85", "O6 -1.199 1.599 1.266 -1.32 -0.63", "O7 -1.709 -1.247 1.100 -1.34 -0.84", "O8 -1.245 -1.185 -1.724 -1.33 -0.82", "Hf9 2.431 0.375 2.192 +2.63 -0.57", "Hf10 -2.231 2.522 -0.417 +2.65 -0.41", "Hf11 0.427 -2.208 -2.570 +2.64 -0.53", "Hf12 -2.190 -2.608 -0.404 +2.65 -0.42", "Hf13 -2.640 0.364 2.188 +2.65 -0.43", "Hf14 -0.448 -2.194 2.630 +2.63 -0.55", "Hf15 -1.794 0.367 -3.021 +2.64 -0.43", "O16 -3.426 1.021 0.298 -1.29 -0.42", "Hf17 2.903 2.538 -0.411 +2.62 -0.58"]}, "primitive_cell_Å": ["5.1136 0.0000 -0.0068", "0.0000 5.1816 0.0000", "-0.8647 0.0000 5.2237"], "supercell_matrix": [[-1, 2, -1], [1, 2, 1], [2, -1, -1]], "nearest_image_Å": 12.4}, "run_times": ["r²SCAN relaxation in VASP, with core levels and a triplet's single point (144 atoms): 1,023 s on 16 vCPUs (AMD EPYC).", "r²SCAN relaxation of the perfect cell in VASP, with core levels and Bader charges (144 atoms): 341 s on 16 vCPUs (AMD EPYC).", "r²SCAN single point in VASP, and its Bader charges in critic2, 2 runs (144 atoms): 242 to 274 s each on 16 vCPUs (AMD EPYC).", "r²SCAN single points without a core hole and with each, in VASP, from a semilocal warm-up, 3 runs (144 atoms): 580 to 951 s each on 16 vCPUs (AMD EPYC).", "HSE06 single point without a core hole, in VASP, from a semilocal warm-up, 2 runs (144 atoms): 1,007 to 1,096 s each on 16 vCPUs (Intel Xeon).", "HSE06 single point with a core hole, in VASP, from a semilocal warm-up, 5 runs (144 atoms): 1,217 to 1,667 s each on 16 vCPUs (AMD EPYC, Intel Xeon).", "PBEsol single points without a core hole and with each, in VASP, from a semilocal warm-up, 3 runs (144 atoms): 370 to 623 s each on 16 vCPUs (AMD EPYC).", "PBEsol single point without a core hole, in VASP, from a semilocal warm-up (144 atoms): 222 s on 16 vCPUs (AMD EPYC)."]}